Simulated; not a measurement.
{"formula": "CsTmZnSe3", "space_group": "Cmcm", "property": "point defect", "of": {"defect": "Se vacancy", "site": ["Se", "8f", 0, 0.3822, 0.5556]}, "method": {"name": "HSE06 supercell at one k-point, with the atoms held where r²SCAN+rVV10 left them after a search in PBEsol, and corrected for its size", "program": "VASP 6.6.1, with our DFT code for the band gap and the permittivities, and pydefect 0.10.1 for the correction", "known_error": "Seven anion vacancies' levels were 0.5 eV from measured ones on average."}, "notes": ["Charges from +2 to 0 were calculated, in a supercell of 48 atoms whose images lie 10.0 Å apart. There, at one mean-value k-point, away from Γ, VASP relaxed seven defect structures with PBEsol, and then, with r²SCAN+rVV10, the best at each charge that the defect held. A relaxation stops, often at its first step in the second functional, once it is predicted to gain under 4 meV more in the first or 8 meV in the second, and that gain is counted. One that runs out of steps may have up to 50 meV left. The size correction (after Kumagai and Oba) uses a static permittivity of 6.7 to 12.2 by axis. Of two sites it is on the one that is lowest at a charge of +2, by 0.49 eV in PBEsol. Its other charges were started only there, and on another site its levels may differ.", "The remaining notes are on the crystal's structure and ground state.", "Tm is calculated as trivalent, with its 4f electrons held in the core, so their moment and levels are left out. Its PAW file is pslibrary's, regenerated with an added f projector that was set by agreement with VASP.", "Tm's empty 4f level may really lie below the conduction band, and narrow the gap.", "The gap in r²SCAN+rVV10 is usually too narrow, unless a real 4f level lies inside it."], "caution": "Some of these results are doubtful; see the notes after them.", "structure": {"cell": {"a": 4.08, "b": 15.806, "c": 10.761}, "sites": [["Cs", "4c", 0, 0.2583, 0.25], ["Tm", "4a", 0, 0, 0], ["Zn", "4c", 0, 0.5407, 0.25], ["Se", "4c", 0, 0.946, 0.25], ["Se", "8f", 0, 0.3822, 0.5556]], "relaxed_in": "r²SCAN+rVV10", "starting_structure": "a measured one from the Crystallography Open Database"}, "values": {"host_band_gap_eV": 3.07, "stable_charges": [2, 1, 0], "further_charges_may_be_stable": true, "transition_levels": [{"charges": "+2/+1", "above_valence_band_eV": 1.23, "below_conduction_band_eV": 1.83}, {"charges": "+1/0", "above_valence_band_eV": 1.31, "below_conduction_band_eV": 1.76}]}, "ground_state": {"method": "r²SCAN+rVV10", "program": "our DFT code", "energy_above_hull_meV_per_atom": 0, "magnetic_order_without_4f_moments": "none"}, "notes_on_the_results": {"notes": ["VASP then ran HSE06 on three of the defect's structures and on the perfect cell, with the atoms held. Those are the states that were stable in r²SCAN or might become so, and the hybrid hasn't tested any other charge. The valence-band top is the perfect cell's highest level, moved by r²SCAN's step from its k-point to the true top, and the gap of 3.1 eV is HSE06's by our DFT code. The 4f electrons of Tm are held in the core, so any band edge, level or trapping that they would bring is left out.", "As the Fermi level rises through the gap, the defect's charge seems to go from +2 to +1, then 0. (+2/+1) lies 1.23 eV above the valence-band top and 1.83 eV below the conduction-band bottom. (+1/0) lies 1.31 eV above the valence-band top and 1.76 eV below the conduction-band bottom. No negative state was found to be stable in the gap.", "Counting from the valence-band top, the study from r²SCAN+rVV10's energies, in the same gap, has (+2/+1) at 1.07 eV; (+1/0) at 1.19 eV.", "At a charge of +2, its nearest Zn (at first 2.42 Å away) moves about 0.6 Å outwards, and its 2 nearest Tm (at first 2.83 Å away) move about 0.4 Å outwards. At a charge of +1, with one unpaired electron and 46% of the atoms' spin on one Zn and one Tm, its nearest Zn (at first 2.42 Å away) moves about 0.05 Å inwards, and its 2 nearest Tm (at first 2.83 Å away) move about 0.25 Å outwards. At a charge of 0, its nearest Zn (at first 2.42 Å away) moves about 0.55 Å inwards, and its 2 nearest Tm (at first 2.83 Å away) move about 0.1 Å outwards.", "No run was made at a negative charge, since the search stops where PBEsol shows no level of the defect's own for more electrons, so such a state isn't ruled out.", "The study in r²SCAN has these doubts, which the hybrid hasn't tested. A separate search, for the crystal's doping limits, found this defect lower, with a formation energy at the valence-band top of 4.49 eV at a charge of −1 and 7.29 eV at −2, though perhaps on another site. So a stable charge or a level may be missing or wrong here.", "The charge +1 is stable by only 0.04 eV, which is within this method's error, so it may not be stable at all. HSE06 often makes so wide a gap too narrow, by a few tenths of an eV or, in the widest, by over 2 eV, so levels may lie further from one edge or both than is given, and one just inside the true gap may be missed."]}, "run_times": {"this_property": ["Our DFT code, r²SCAN single point, 2 runs (12 atoms): 14 s (48 k-points) and 20 s (120 k-points) on 4 vCPUs (Intel Xeon).", "Our DFT code, r²SCAN single point with band energies (12 atoms, 48 k-points, bands at 52 k-points): 13 s on 16 vCPUs (Intel Xeon).", "Our DFT code, r²SCAN single point with band energies, 2 runs (12 atoms): 13 s (48 k-points, bands at 8 k-points) and 27 s (81 k-points, bands at 4 k-points) on 4 vCPUs (Intel Xeon).", "Our DFT code, HSE06 single point with band energies (12 atoms, 48 k-points, bands at 1 k-point): 2.8 min on 16 vCPUs (Intel Xeon).", "Our DFT code, r²SCAN DFPT Γ-point phonons, permittivity and Born charges with their ground state (12 atoms, 81 k-points, 768-point k-mesh for the field's response in a reduced basis): 26 min on 16 vCPUs (Intel Xeon).", "pydefect, finite-size charge corrections, 9 runs: 2 to 4 s each on 4 vCPUs (AMD EPYC), summing to 25 s.", "Its runs, timed or not, include those on the perfect crystal, and the semilocal search for the defect's structures."]}}